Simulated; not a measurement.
{"step": "Ta(NH2)F4* → Ta(NH)F4* + H*", "face": "ε-TaN(10-11)", "about": "Part of a network of reactions for the thermal atomic layer deposition of TaN on itself. The slab was cut from the crystal at rev-vdW-DF2's lattice (a = 5.210, c = 2.913 Å), and is 9.2 Å thick, with its lowest 58% of atoms held and N outermost. In rev-vdW-DF2 it had the lowest surface energy of 12 endings with the film's own formula, of 4 low-index faces that aren't polar, each in its smallest cell. In rev-vdW-DF2's tests of this slab with Cl, CO and an adatom, a finer k-mesh than the energies' moved an energy of adsorption by up to 0.02 eV (0.7%), a wider cell (where the site was the same) by 0.006 eV (0.3%), and more held layers by 0.03 eV (1.1%), where the percentages are of those energies' mean size. Vibrations are taken on a rigid slab, so by the reduced mass the stretch of a bond to one of its N, other than H's, can be a quarter or more too low. The film is taken to be this form of the crystal, though it may grow in another, or be amorphous.", "method": "Plane-wave PAW DFT in our DFT code. rev-vdW-DF2 made the structures and vibrations, from starts that learned potentials proposed, and r²SCAN+rVV10, optB88-vdW and RPBE are single points on those structures. optB88-vdW is close kin to rev-vdW-DF2, so their agreement shows little, and RPBE has no dispersion, so it binds large fragments too weakly. A star marks what is adsorbed. Each fragment is alone in its cell on a clean face, where a film that grows is crowded and rough. Energies are electronic, with no zero-point energy unless they say so. The slab is Ta48N48, with its lowest 56 atoms held, in a cell of 1.12 nm² by 25 Å, with a dipole correction. Its k-mesh is 2×2 shifted for structures and 3×3 shifted for energies, which are extrapolated from a Gaussian smearing of 0.2 eV. Each energy had a search for lower electronic states. rev-vdW-DF2's also tested for a magnet, and the other methods have spin only where it found one. Wavenumbers are with the slab held still, so by the reduced mass the stretch of a bond to one of its atoms is too low, by up to about half where that atom is much the lighter. Reactants and products are each at their lowest found, and apart, from runs that aren't among those timed here. Atoms count as bonded within 1.22 times the sum of their covalent radii plus 0.1 Å, and hollows of different stacking aren't told apart.", "search": "The learned potential PET-MAD began 18 scans and 40 guesses with the bonds half made, and refined the lowest, which it also tried at 24 other places. Another learned potential climbed from 32 copies of the lowest tops. DFT tried 2 of the lowest paths, and a lower one may exist. Moves between sites and conformers are taken to be faster than the step. One calculator jumped between all these structures, which is the likely cause of any warning on its trajectory's energy.", "known_errors": ["Against 15 barriers of small molecules on Ru, Rh, Ir and NiAl, derived from measurements (three are those of functionals that match molecular beams, one of them RPBE), the mean absolute error was 0.41 eV (46% of the mean size) in rev-vdW-DF2, 0.50 (55%) in r²SCAN+rVV10, 0.35 (39%) in optB88-vdW and 0.16 (18%) in RPBE. On average rev-vdW-DF2 put the 7 from the gas 0.56 eV (77%) too low, the 5 splittings on the surface 0.29 eV (31%) too low and the 3 recombinations 0.28 eV (22%) too high. In rev-vdW-DF2, 29 differences between them of over 0.2 eV (0.87 on average) were 58% off, and 86% had the right sign. So rev-vdW-DF2 missed our pass mark (0.2 eV and 25%, with differences under 50% off and 85% right in sign). RPBE met it. Trends between faces are barely tested. No measured case had a halogen, a precursor or a large ligand, or was on Mo or a silicide.", "In all 26 whole reactions that were checked against tabulated enthalpies (of metal halides, carbonyls and RuO₄), all four methods put the way from the gaseous precursor to the film too far uphill, by a mean 1.6 to 1.9 eV a molecule (47% to 57% of the mean size). Their spread doesn't show this error, and how it's shared among the steps is unknown.", "A random 162 steps were searched again on PET-MAD alone, about three times as hard and from another seed. In rev-vdW-DF2 its top was over 0.1 eV lower (about 14% of a typical barrier) in 24, and that much higher in 11. Only 10 of the lower ones were converged saddles that lead to the products, and those were at most 0.5 eV lower.", "As a test of the program alone, VASP made r²SCAN+rVV10 single points on the same structures for 1099 steps of smaller fragments without spin. Its barriers differed from our DFT code's by a mean 0.004 eV (0.6% of their mean size), and by at most 0.03."], "outcome": "The top is a saddle that was converged on DFT's forces, with a negative curvature along its mode. DFT relaxations from its two sides gave the structures before and after it. Those could stop at 0.05 eV/Å, so either may be a shelf and no true minimum.", "top_above_the_reactants_eV": {"rev-vdW-DF2": 1.31, "r²SCAN+rVV10": 1.42, "optB88-vdW": 1.45, "RPBE": 1.83, "range": "0.52 eV, 35% of their mean size (0.14 eV without RPBE)"}, "reaction_energy_eV": {"rev-vdW-DF2": -0.95, "r²SCAN+rVV10": -1.0, "optB88-vdW": -0.92, "RPBE": -0.73, "range": "0.27 eV, 30% of their mean size (0.08 eV without RPBE)", "signs": "agree"}, "rates": {"about": "By transition-state theory, at kT/h over the highest in free energy of the top and the two sides, with no tunnelling, diffusion or count of equivalent paths. Where two fragments meet, a constant is per site, and is to be multiplied by both coverages. The adsorbate's atoms vibrate harmonically on a rigid slab, with imaginary modes and those under 50 cm⁻¹ raised to that, which understates the entropy of what is loosely bound.", "°C": [200, 300, 400], "forward": {"rev-vdW-DF2_zero_point_change_to_the_top_eV": -0.17, "rev-vdW-DF2_prefactor_over_the_top_at_300_°C_per_s": "3.4e+12", "log10_rate_constant_per_s": {"rev-vdW-DF2": [0.3, 2.5, 4.0], "r²SCAN+rVV10": [-0.8, 1.5, 3.2], "optB88-vdW": [-1.2, 1.3, 3.0], "RPBE": [-5.3, -2.1, 0.1], "range": [5.6, 4.6, 3.9], "range_without_RPBE": [1.5, 1.2, 1.0]}}, "backward": {"rev-vdW-DF2_zero_point_change_to_the_top_eV": -0.06, "rev-vdW-DF2_prefactor_over_the_top_at_300_°C_per_s": "8.0e+12", "log10_rate_constant_per_s": {"rev-vdW-DF2": [-10.7, -6.5, -3.5], "r²SCAN+rVV10": [-12.3, -7.9, -4.7], "optB88-vdW": [-11.8, -7.4, -4.4], "RPBE": [-13.8, -9.1, -5.8], "range": [3.1, 2.6, 2.3], "range_without_RPBE": [1.6, 1.4, 1.2]}}}, "in_rev-vdW-DF2": {"apart": {"Ta(NH2)F4*": "Ta to 1 N and 4 Ta; F to 1 Ta (×2); N to 1 Ta", "Ta(NH)F4*": "Ta to 1 N and 2 Ta; F to 1 Ta (×2); N to 2 Ta", "H*": "H to 2 Ta"}, "along_the_path": {"before": {"eV_against_the_top_on_the_structures_mesh": -1.06, "parting_N6–H8_Å": 1.03, "bonded": "Ta to 2 N and 4 Ta; F to 1 Ta (×3); N to 2 Ta"}, "top": {"eV_against_the_top_on_the_structures_mesh": 0.0, "parting_N6–H8_Å": 1.41, "bonded": "Ta to 2 N and 4 Ta; F to 1 Ta (×3); N to 2 Ta; H to 1 N and 1 Ta"}, "after": {"eV_against_the_top_on_the_structures_mesh": -1.4, "parting_N6–H8_Å": 3.07, "bonded": "Ta to 2 N and 4 Ta; F to 1 Ta (×3); N to 2 Ta; H to 1 N"}}, "at_the_top": {"bonds_to_the_slab_Å": {"Ta1–N(s)": [2.02, 2.16], "Ta1–Ta(s)": [2.85, 3.15, 3.17, 3.42], "F2–Ta(s)": [2.16], "F4–Ta(s)": [2.06], "F5–Ta(s)": [2.24], "N6–Ta(s)": [2.25, 2.27], "H8–N(s)": [1.35], "H8–Ta(s)": [2.04]}, "own_bonds_Å": {"Ta1–F2": 2.21, "Ta1–F3": 1.9, "Ta1–F4": 2.12, "Ta1–F5": 2.12, "Ta1–N6": 2.25, "N6–H7": 1.03}, "bader_charge_e": -0.79, "bader_charges_e": {"Ta1": 2.64, "F2": -0.73, "F3": -0.65, "F4": -0.7, "F5": -0.73, "N6": -1.4, "H7": 0.36, "H8": 0.42}, "work_function_eV": {"clean": 4.28, "with_it": 4.87}, "d_band_centre_of_the_bonded_atoms_when_clean_eV": 0.92, "largest_move_of_a_slab_atom_Å": 0.17, "wavenumbers_cm-1": "1608i 91 95 122 141 156 179 216 229 252 328 351 381 394 419 431 446 486 617 688 879 1244 1495 3314", "structure_Å": "Ta1 0.00 0.00 1.11; F2 0.88 -2.03 1.29; F3 -0.48 -0.11 2.95; F4 2.09 0.09 1.46; F5 0.59 2.03 1.30; N6 -1.81 1.29 0.71; H7 -2.53 0.95 1.37; H8 -1.33 2.61 0.81; Ta(s) -1.57 0.21 -1.27; Ta(s) 0.45 -2.51 -0.78; Ta(s) 0.52 2.79 -0.80; N(s) 0.54 0.72 -0.85; Ta(s) 2.70 0.16 -0.50; N(s) -1.12 -1.35 0.11; Ta(s) -2.83 2.84 -0.55; N(s) -1.07 3.72 0.07"}}, "run_times": ["a search for a fragment's poses with the learned potential PET-MAD (104 atoms): 631 s on 16 vCPUs (AMD EPYC).", "a search for a step's saddles with the learned potential PET-MAD (104 atoms): 1,598 s on 16 vCPUs (Intel Xeon).", "rev-vdW-DF2 search for a saddle and its ends in our DFT code, with the learned potential PET-MAD choosing the steps (104 atoms): 1,218 s on 16 vCPUs (AMD EPYC).", "rev-vdW-DF2 relaxation of a slab in our DFT code (96 atoms): 72 s on 16 vCPUs (AMD EPYC).", "rev-vdW-DF2 single point on a slab in our DFT code, with a search for lower electronic states, 3 runs (96 to 104 atoms): 51 to 1,150 s each on 16 vCPUs (Intel Xeon).", "r²SCAN+rVV10 single point on a slab in our DFT code, with a search for lower electronic states, 2 runs (96 to 104 atoms): 514 to 593 s each on 16 vCPUs (AMD EPYC, Intel Xeon).", "optB88-vdW single point on a slab in our DFT code, with a search for lower electronic states, 2 runs (96 to 104 atoms): 78 to 123 s each on 16 vCPUs (AMD EPYC, Intel Xeon).", "RPBE single point on a slab in our DFT code, with a search for lower electronic states, 2 runs (96 to 104 atoms): 136 to 153 s each on 16 vCPUs (Intel Xeon).", "searches for saddles and their ends with a learned potential, and not DFT (104 atoms): 24 s on one shared H100.", "rev-vdW-DF2 force constants of an adsorbate by finite differences in our DFT code, 2 runs (104 atoms): 581 to 676 s each on 16 vCPUs (AMD EPYC, Intel Xeon)."]}